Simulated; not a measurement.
{"formula": "Sr2V2O7", "space_group": "C2/m", "property": "surface energy and band edges", "of": {"face": "(0 1 0)", "termination": "Sr, with 2 O at 0.54 Å beneath it as cut"}, "method": {"name": "r²SCAN on a slab, with HSE06 for the band edges that are marked so", "program": "dft", "known_error": "In our tests on ten faces, ionisation energies were on average 0.4 eV off in HSE06 and 0.8 in r²SCAN, and up to 1.1 and 1.7 too low (MgO), and seven faces' affinities 0.3 and 0.4 eV off on average, and up to 0.9 and 1.2; the surface energy is untested."}, "notes": ["The cut breaks 10.7 Sr–O (2.50 Å) bonds per nm², for the two new faces together.", "The slab is bare and stoichiometric. A learned potential (PET-OMat) chose its cut and starting positions, from which r²SCAN relaxed it, with its middle held. A reconstruction may have been missed.", "The remaining notes are on the crystal's structure and ground state.", "In our tests on thirteen oxides of pentavalent V, the gap in r²SCAN was from 13% narrower than the measured one to 30% wider, and more often wider."], "caution": "The crystal's structure or ground state is in some doubt; see the notes after the results.", "structure": {"cell": {"a": 7.604, "b": 9.711, "c": 4.994, "beta": 101.29}, "sites": [["Sr", "4g", 0, 0.3012, 0], ["V", "4i", 0.2186, 0, 0.4168], ["O", "2c", 0, 0, 0.5], ["O", "4i", 0.3717, 0, 0.7096], ["O", "8j", 0.2408, 0.143, 0.2331]], "relaxed_in": "r²SCAN", "starting_structure": "a calculated one from the Alexandria database", "slab": {"atoms": 55, "thickness_A": 24.3, "surface_cell": {"a": 4.99, "b": 7.6, "gamma": 78.7}}}, "values": {"surface_energy_J_per_m2": 0.64, "ionisation_energy_eV": 5.46, "electron_affinity_eV": 1.75, "ionisation_energy_hse06_eV": 6.21, "electron_affinity_hse06_eV": 1.31, "gap_at_face_eV": 3.7, "tensile_surface_stress_averaged_over_directions_N_per_m": 0.1, "outer_atoms_move_out_from_slab_middle_A": {"Sr": -0.29}}, "ground_state": {"method": "r²SCAN", "program": "dft", "energy_above_hull_meV_per_atom": 26, "magnetic_order": "none"}, "notes_on_the_results": {"notes": ["The remaining notes are on the crystal's structure and ground state.", "The crystal lies 26 meV per atom above another structure of this formula, in space group P4_1."]}, "run_times": {"this_property": ["The learned potential PET-OMat, first guess at the structure, which DFT may not use (11 atoms): 9 s on 4 vCPUs (Intel Xeon).", "The learned potential PET-OMat, screening and relaxations of candidate slabs, 3 runs (at most 128 atoms): from 68 s (1 face) to 9.2 min (13 faces) on 16 vCPUs, summing to 12 min.", "r²SCAN relaxation in a fixed cell, 6 runs (cell with vacuum): from 13 s (22 atoms, 12 k-points, 8 steps) to 40 s (55 atoms, 9 k-points, 10 steps) on 16 vCPUs (AMD EPYC), summing to 2.5 min.", "r²SCAN single point, 6 runs (cell with vacuum): from 7 s (22 atoms, 20 k-points) to 31 s (55 atoms, 12 k-points) on 16 vCPUs, summing to 1.7 min.", "r²SCAN single point, 5 runs: from 8 s (11 atoms, 75 k-points) to 21 s (33 atoms, 4 k-points, cell with vacuum) on 4 vCPUs (AMD EPYC), summing to 64 s.", "r²SCAN single point with band energies, 2 runs (55 atoms, cell with vacuum): 28 s (12 k-points, bands at 20 k-points) and 47 s (15 k-points, bands at 29 k-points) on 16 vCPUs (AMD EPYC).", "r²SCAN single point with band energies, 2 runs (11 atoms, bands at 1 k-point): 6 s (36 k-points) and 7 s (54 k-points) on 4 vCPUs (AMD EPYC).", "HSE06 single point with band energies (11 atoms, 36 k-points, bands at 4 k-points): 12 s on 16 vCPUs (AMD EPYC).", "HSE06 single point, 2 runs (33 atoms, cell with vacuum): 22 s (6 k-points) and 28 s (4 k-points) on 16 vCPUs.", "Together these used 5.0 vCPU-hours.", "These runs were for 4 cuts of its faces together."]}}